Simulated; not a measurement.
{"film": "amorphous InGaZnO₄", "defect": "an oxygen vacancy", "method": "Plane-wave PAW DFT in VASP 6.6.1, with the potentials In_d, Ga_d_GW, Zn, O and H, at 450 eV, in a periodic amorphous cell of about 72 metal atoms, made self-consistent at the one k-point (¼, ¼, ¼). Each run begins with a rough one in PBEsol, which in a charged cell gives a BRMIX warning, as it starts from neutral atoms. Every run is a single point at a structure that r²SCAN relaxed in our DFT code, in a cell that a learned potential had quenched. A defect's structure is a minimum from a search about one site. It needn't be the lowest there, nor its charge the stable one. The cell has one defect for about 100 O, and a uniform background cancels any charge. Its O are matched to the perfect film's by the least movement, which also names any vacant site, and a distance from the defect is from the nearest of that site and its H. r²SCAN and LAK are meta-GGAs, and HSE06 is a screened hybrid. A shift is a core electron's binding energy, as XPS sees it, less its element's mean in the perfect cell. An initial-state shift has no hole, and is that of the depth of r²SCAN's 1s level, for the metals too. A shift with the hole comes from the cost in total energy of taking an electron from one atom's O 1s, In 3d, Ga 2p or Zn 2p shell and out of the cell, while the valence electrons relax, without spin, and the atoms and the other core electrons are held. That cost less the 1s level's depth is set against its mean over eight O, or two atoms of that metal, drawn at random from the perfect cell, and the difference is added to the initial-state shift. A defect's cell is aligned with the perfect one on the levels of the half of the atoms that lie furthest from the defect. The atoms described are any hydroxyl's O, the nearest metal to any H on metal and, where electrons are trapped, the nearby metal or pair of metals whose spheres gain most s electrons in r²SCAN. Beside an H, those must also match the metals that hold the electrons in our DFT code. If that leaves no O or no metal, the most changed one is added, which is that within 4 Å whose 1s level the defect moves most, up or down. In, Ga and Zn count as bonded to O within 2.65, 2.35 and 2.5 Å, and to H within 2.45, 2.2 and 2.25, and H to O within 1.3.", "film's_making": "The film is modelled by 8 cubic, periodic and stoichiometric cells of 168 atoms, with no surface and no hydrogen of their own. A learned potential cooled each from a melt, at 10 K/ps from 1,900 to 700 K, at no pressure. r²SCAN relaxed the cells to zero pressure, though a cube keeps a shear stress of about 1 GPa, and aged them: it put a vacancy (neutral, and +2) or a proton at each O, or a hydride beside each metal atom, relaxed, undid that and relaxed again, and kept any form that was over 0.04 eV lower with no O–O or metal–metal bond. A wider search can still find lower ones. A sputtered or ALD film isn't made so, and its structure may differ.", "known_errors": "An initial-state shift can have the wrong sign beside a defect: in our first 450 or so defects, r²SCAN's hole added 0.4 to 1.0 eV at a hydroxyl, and took 0.3 to 1.0 eV from a metal with trapped electrons, 0.2 ± 0.1 from a hydride's metal and 0.1 ± 0.2 from an O beside a vacancy. Beside a charged defect that was alone, with no free carriers, the shifts would be roughly 0.2 eV higher for each positive charge and lower for each negative one, which can be 100% of them, and that isn't added. The few drawn atoms leave the zero of the shifts with a hole unsure by about 0.04 eV, or 8% of a shift of 0.5 eV. In five defects' cells, a cutoff of 600 eV or four k-points moved r²SCAN's shifts by at most 0.01 eV, or 2% of their mean size. Between gases, such shifts were within about 5% of those of PySCF with all electrons, though each metal had only two or three gases. No larger cell was tried, and no second code has repeated a film.", "lab_check": "Against hydroxyls' measured O 1s shifts in eight crystalline hydroxides and oxyhydroxides, r²SCAN's were 14% (0.16 eV) off on average, mostly too small, which passes our bar of 25%. LAK's and HSE06's were 12% off. In amorphous InGaZnO₄, ZnGa₂O₄ and ZnAl₂O₄, seven separations of O 1s from a metal's line, less the same in that metal's own oxide, were 92% (0.23 eV) off in r²SCAN, which misses that bar, though the sources themselves scatter by 0.1 to 0.3 eV. The shifts of metal–metal bonds in GaSe and InSe had the right sign and were 33% too small, but are too few for a test. No shift at a vacancy or a hydride was checked.", "series": "XPS shifts: oxygen vacancies in amorphous InGaZnO₄", "cell": {"name": "cell 7, site 145", "atoms_with_no_defect": "In24 Ga24 Zn24 O96", "side_Å": 12.85, "film's_density_g/cm³": 5.84}, "charge": "+2", "metals_about_the_vacant_site_in_the_perfect_film": "In2Ga2", "atoms_within_4_Å_of_the_defect_or_described_below,_by_their_numbers_in_this_cell,_xyz_in_Å": "the vacant site: 0.00 0.00 0.00; Ga 45: -0.42 -0.93 -1.97; In 10: -0.45 -1.89 1.27; Ga 35: 1.56 1.04 1.39; O 113: -1.83 -0.46 1.65; O 102: -0.89 -2.28 -0.75; O 108: 0.05 0.73 -2.57; In 21: -2.66 0.29 -0.02; O 86: 0.90 -0.48 2.54; O 98: -0.01 1.92 1.95; O 138: 2.79 -0.17 0.43; O 156: 1.93 2.23 -0.12; Zn 58: 1.11 2.09 -1.81; O 153: -2.25 -0.37 -2.00; O 101: -2.10 2.32 -0.14; O 75: 1.28 -1.61 -2.43; Zn 67: 2.73 -1.53 -1.08; Zn 55: -0.83 0.60 3.17; O 145: 1.20 -3.00 1.69; Zn 52: -0.91 3.42 1.01", "about_this_form": ["The perfect film here is a lower form of the cell, to which the search for this defect led, though the drawn atoms are the first form's.", "The film doesn't go back once this defect is undone, so its changes include a lasting rearrangement."], "atoms": [{"line": "O 1s of atom 102", "is": "the most changed O within 4 Å", "neighbours_(and_how_many_O_each_metal_has)": "Ga at 1.87 Å (4 O), Ga at 1.92 Å (4 O), In at 2.11 Å (5 O)", "from_the_defect_Å": 2.56, "in_the_perfect_film": "Ga at 1.84 Å (4 O), Ga at 1.95 Å (5 O), In at 2.12 Å (6 O)", "moved_from_there_Å": 0.17, "initial-state_shift_in_r²SCAN_eV": 0.76, "of_which_the_change_from_the_perfect_film_eV": 0.82, "shift_with_the_hole_eV": {"r²SCAN": 0.72, "LAK": 0.75, "HSE06": 0.79}}, {"line": "Ga 2p of atom 45", "is": "the most changed metal within 4 Å", "neighbours": "O at 1.83, 1.87, 1.88 and 1.92 Å; nearest metal Zn at 2.89 Å", "from_the_defect_Å": 2.22, "in_the_perfect_film": "O at 1.89, 1.90, 1.92, 1.95 and 1.96 Å; nearest metal Zn at 2.97 Å", "moved_from_there_Å": 0.33, "initial-state_shift_in_r²SCAN_eV": 0.92, "of_which_the_change_from_the_perfect_film_eV": 1.02, "shift_with_the_hole_eV": {"r²SCAN": 0.85, "LAK": 0.88, "HSE06": 0.92}}], "other_atoms_within_4_Å": {"columns": "the atom (and its neighbours), its distance from the defect in Å, its initial-state shift in r²SCAN, and the change in that from the perfect film, in eV", "rows": ["In 10 (5 O, was 6 O) 2.32 0.41 0.38", "Ga 35 (5 O, was 6 O) 2.34 0.23 0.29", "O 113 (In2Zn, was In2GaZn) 2.51 -0.03 -0.29", "O 108 (InGaZn2) 2.67 0.22 0.40", "In 21 (4 O, was 5 O) 2.67 -0.11 0.05", "O 86 (InGa2Zn) 2.74 0.19 0.27", "O 98 (InGaZn2) 2.74 -0.62 0.11", "O 138 (InGaZn2) 2.82 0.55 0.19", "O 156 (In2GaZn) 2.95 0.04 0.24", "Zn 58 (4 O) 2.98 0.03 0.07", "O 153 (In2Ga) 3.03 0.48 0.61", "O 101 (InGaZn) 3.13 -0.16 0.00", "O 75 (InGaZn2) 3.18 0.46 0.26", "Zn 67 (4 O) 3.31 0.56 0.12", "Zn 55 (6 O) 3.34 -0.77 -0.29", "O 145 (In2GaZn) 3.65 0.04 0.04", "Zn 52 (5 O) 3.68 -0.38 0.03"]}, "initial-state_shifts_in_r²SCAN_of_the_cell's_95_O": {"mean_change_from_the_perfect_film_of_the_11_within_4_Å_eV": 0.24, "greatest_eV": {"here": 1.14, "at_the_same_sites_in_the_perfect_film": 0.95}, "number_over_+0.8_eV": {"here": 3, "at_the_same_sites_in_the_perfect_film": 2}}, "rough_addition_to_the_shifts_beside_the_defect_if_it_were_alone,_with_no_background_or_free_carriers,_as_a_point_charge_in_the_film's_calculated_static_permittivity_eV": 0.4, "mean_seconds_for_one_hole_on_16_vCPUs,_with_the_last_two_starting_from_r²SCAN's_orbitals": {"the start in PBEsol": 225, "r²SCAN": 398, "LAK": 478, "HSE06": 2610}, "run_times": ["r²SCAN ground state, with core levels and field gradients, in VASP, 2 runs (167 to 168 atoms): 545 to 652 s each on 16 vCPUs (AMD EPYC, Intel Xeon).", "single points with a core hole in r²SCAN, then LAK, then HSE06, in VASP, 2 runs (167 atoms): 3,371 to 4,053 s each on 16 vCPUs (AMD EPYC).", "LAK ground state, with core levels and field gradients, in VASP (167 atoms): 736 s on 16 vCPUs (Intel Xeon).", "HSE06 ground state, with core levels and field gradients, in VASP (167 atoms): 3,215 s on 16 vCPUs (AMD EPYC)."]}